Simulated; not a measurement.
{"formula": "Cu2ZnSnS4", "space_group": "Pmn2_1", "property": "band gap", "method": {"name": "HSE06, without phonons or spin–orbit coupling, but for the values that name the coupling", "program": "dft", "known_error": "In our tests on 80 compounds of Cu or Ag, HSE06 missed the measured gap by 0.35 eV on average, and was usually too narrow."}, "notes": ["The change that spin–orbit coupling makes to the gap is from HSE06 made self-consistent with it.", "The remaining notes are on the crystal's structure and ground state.", "A real form can lie above another if it is made at high pressure or temperature. DFT can also misrank two forms, as r²SCAN puts rutile above anatase, and hcp Co above bcc."], "caution": "The crystal's structure or ground state is in some doubt; see the notes after the results.", "structure": {"cell": {"a": 7.606, "b": 6.615, "c": 6.305}, "sites": [["Cu", "4b", 0.2508, 0.1682, 0], ["Zn", "2a", 0, 0.3341, 0.4952], ["Sn", "2a", 0, 0.6639, 0.9957], ["S", "2a", 0, 0.3177, 0.8669], ["S", "2a", 0, 0.6711, 0.383], ["S", "4b", 0.2432, 0.1554, 0.3626]], "relaxed_in": "r²SCAN", "starting_structure": "a calculated one from the Materials Project"}, "values": {"band_gap_eV": 1.22, "gap_type": "direct", "valence_top_at": "Γ", "conduction_bottom_at": "Γ", "least_direct_gap_eV": 1.22, "band_gap_with_spin_orbit_eV": 1.22, "least_direct_gap_with_spin_orbit_eV": 1.22}, "ground_state": {"method": "r²SCAN", "program": "dft", "energy_above_hull_meV_per_atom": 10, "band_gap_eV": 0.39, "band_gap_with_spin_orbit_eV": 0.39, "magnetic_order": "none"}, "notes_on_the_results": {"notes": ["The remaining notes are on the crystal's structure and ground state.", "Another structure of this formula, a measured one (COD 4328658) in space group I-4, lies 8 meV per atom below the crystal."]}, "run_times": {"this_property": ["HSE06 single point, 2 runs (16 atoms): 28 s (3×3×3 k-mesh) and 2.3 min (54 k-points) on 16 vCPUs (AMD EPYC).", "HSE06+SOC single point (16 atoms, 3×3×3 k-mesh): 4.6 min on 16 vCPUs (AMD EPYC).", "Together these used 1.9 vCPU-hours."]}}